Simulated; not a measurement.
{"formula": "CsBi2Br7", "space_group": "P-1", "property": "band gap under pressure", "method": {"name": "r²SCAN+rVV10, from cells of slightly less and more volume with the shape and atoms relaxed, at 0 K", "program": "dft", "known_error": "In our tests of r²SCAN on nine mostly stiff crystals without moments, the gap's dE/d ln V was on average 1.0 eV from the measured one and its dE/dP 7 meV per GPa, though a soft crystal's error per GPa can be many times that."}, "notes": ["The slopes leave out spin–orbit coupling, which can change them.", "The remaining notes are on the crystal's structure and ground state.", "Without spin–orbit coupling, the gap in r²SCAN+rVV10 of a compound of Pb, Bi or Po can be far wider than the real one, as it is in PbTe and Bi₂Te₃.", "With spin–orbit coupling a gap in r²SCAN+rVV10 is usually too narrow, so it needn't be nearer the real one than the gap without."], "values": {"gap_slope_with_pressure_meV_per_GPa": -68.2, "gap_slope_with_log_volume_eV": 1.07, "least_direct_gap_slope_with_log_volume_eV": 1.21, "hydrostatic_bulk_modulus_GPa": 15.6}, "structure": {"cell": {"a": 7.518, "b": 9.559, "c": 10.575, "alpha": 76.04, "beta": 83.9, "gamma": 76.41}, "sites": [["Cs", "2i", 0.1105, 0.1377, 0.1863], ["Bi", "2i", 0.1928, 0.2946, 0.5593], ["Bi", "2i", 0.3723, 0.6404, 0.1254], ["Br", "2i", -0.0054, 0.7655, 0.1735], ["Br", "2i", 0.1309, 0.6245, 0.5717], ["Br", "2i", 0.2299, 0.0118, 0.5526], ["Br", "2i", 0.2514, 0.4861, 0.9504], ["Br", "2i", 0.3666, 0.8794, 0.9295], ["Br", "2i", 0.3981, 0.3423, 0.3247], ["Br", "2i", 0.461, 0.7919, 0.2992]], "relaxed_in": "r²SCAN+rVV10", "starting_structure": "a calculated one from the Materials Project"}, "ground_state": {"method": "r²SCAN+rVV10", "program": "dft", "energy_above_hull_meV_per_atom": 0, "band_gap_eV": 3.19, "band_gap_with_spin_orbit_eV": 2.38, "magnetic_order": "none"}, "notes_on_the_results": {"notes": ["With 2% less and more volume (steps of 0.02 in ln V), and the shape and atoms relaxed, the pressure changes by +0.34 and −0.29 GPa, which is a bulk modulus of 15.6 GPa. Each 1% of volume changes a by 0.41%, b by 0.35% and c by 0.25%, and the angles too.", "The r²SCAN+rVV10 gap changes by −24 meV when squeezed and by +19 meV when stretched, so dE/d ln V is 1.07 eV and dE/dP is −68.2 meV per GPa.", "The least direct gap changes by −26 meV when squeezed and by +22 meV when stretched, so its dE/d ln V is 1.21 eV and its dE/dP is −77.3 meV per GPa."]}, "run_times": {"this_property": ["r²SCAN+rVV10 relaxation in a fixed cell, 11 runs (20 atoms, 60 k-points): from 15 s (1 step) to 49 s (5 steps) on 16 vCPUs (AMD EPYC), summing to 6.4 min.", "r²SCAN+rVV10 single point with band energies, 3 runs (20 atoms, bands at 65 k-points): from 20 s to 22 s (both of those: 12 k-points) on 16 vCPUs (AMD EPYC), summing to 64 s.", "Together these used 2.0 vCPU-hours."]}}